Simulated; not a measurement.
{"formula": "MoTe2O7", "space_group": "P2_1/c", "property": "relaxed structure and formation energy", "method": {"name": "r²SCAN", "program": "our DFT code", "known_error": "On oxides and halides in our tests, it missed measured formation enthalpies by 0.07 eV per atom and volumes by 1% on average. Its competing phases and elements may have used any of our builds. Put on one zero, their energies agreed within 0.13 meV per atom in nine of ten, but about one magnetic run in fifty ended in another state."}, "notes": ["A learned potential took the relaxation's first steps, and DFT finished it. No distortion of lower symmetry was looked for, except any that an order of spins or orbitals brings, so the crystal may be unstable against one.", "The values with spin–orbit coupling rest on a further run, with no atom moved. All the others leave it out. In our tests on six compounds, our DFT code and VASP differed by 0.01 eV per atom on average in the coupling's effect on the formation energy.", "The hull is built from a list of measured and predicted phases of these elements, in the same method. Most of those were relaxed by a learned potential and then loosely by DFT, which in a few left the potential's cell as it was.", "In our tests the cohesive energies of 22 transition metals missed by 0.4 eV per atom on average, and a compound carries its elements' errors in proportion.", "A label such as Te1 counts that element's sites, in the structure's order.", "The formation energy is relative to bcc Mo, trigonal Te and O₂ molecules.", "Our list of phases has no other structure of this formula, so none was compared.", "In a wide-gap oxide of Ti, V, Nb, Ta, Mo or W, the gap in r²SCAN is typically 0 to 15% below the measured edge of absorption, by our tests."], "values": {"formation_energy_eV_per_atom": -1.471, "energy_above_hull_meV_per_atom": 0, "cohesive_energy_eV_per_atom": 4.48, "band_gap_eV": 3.16, "gap_is_direct": false, "least_direct_gap_eV": 3.21, "density_g_per_cm3": 5.13, "volume_Å3_per_atom": 15.0, "magnetic_order": "none", "formation_energy_with_spin_orbit_eV_per_atom": -1.459, "band_gap_with_spin_orbit_eV": 3.14, "least_direct_gap_with_spin_orbit_eV": 3.2, "dimensions_of_bonding": 3, "is_polar": false, "nearest_neighbours_Å": {"Mo–O": 1.71, "Te–O": 1.87}, "neighbours": {"Mo": "5 O at 1.71 to 2.16 Å [MoO₅ square pyramid; 1 more O at 2.61 Å]", "Te1 and Te2": "4 O at 1.87 to 2.22 Å", "O1": "2 Mo at 1.94 and 2.16 Å and 1 Te at 2.22 Å", "O2 and O7": "1 Mo at 1.71 to 1.72 Å", "O3": "1 Te at 1.90 Å and 1 Mo at 1.92 Å (Te–O–Mo 141°)", "O4, O5 and O6": "2 Te at 1.87 to 2.11 Å (123 to 131° apart)"}, "shortest_distances_of_other_pairs_Å": {"Mo–Mo": 3.31}, "lowest_mixture_of_other_formulas": [{"formula": "TeO2", "space_group": "P4_32_12", "share_of_atoms": 0.6, "formation_energy_eV_per_atom": -1.056, "structure_is_from": "the Materials Project"}, {"formula": "MoO3", "space_group": "P2_1/c", "share_of_atoms": 0.4, "formation_energy_eV_per_atom": -2.069, "structure_is_from": "the Materials Project"}], "energy_above_that_mixture_meV_per_atom": -9}, "measured": ["Measured at an unlisted temperature: a = 4.286 Å, b = 8.618 Å, c = 15.945 Å and β = 95.68° (Arnaud et al., Acta Crystallographica B, 1976; COD 1007001). The relaxed volume is 2.4% larger. In the measured cell, the relaxed fractional coordinates put every atom within 0.07 Å of its measured place.", "Measured: volume 14.51 Å³/atom (diffraction).", "Measured: volume 14.65 Å³/atom (diffraction)."], "structure": {"cell": {"a": 4.32, "b": 8.768, "c": 15.916, "beta": 95.76}, "sites": [["Mo", "4e", 0.1236, 0.1348, 0.0679], ["Te", "4e", 0.1597, 0.5379, 0.7747], ["Te", "4e", 0.3007, 0.7008, 0.1096], ["O", "4e", 0.0302, 0.6053, 0.55], ["O", "4e", 0.0333, 0.1742, 0.5635], ["O", "4e", 0.0604, 0.1016, 0.1845], ["O", "4e", 0.0939, 0.1461, 0.356], ["O", "4e", 0.4212, 0.6579, 0.6945], ["O", "4e", 0.4267, 0.5256, 0.1898], ["O", "4e", 0.4808, 0.6267, 0.4322]], "relaxed_in": "r²SCAN", "before_relaxation": {"source": "a measured one from the Crystallography Open Database", "space_group": "P2_1/c", "cell": {"a": 4.286, "b": 8.618, "c": 15.945, "beta": 95.68}, "sites": [["Mo", "4e", 0.1228, 0.1347, 0.068], ["Te", "4e", 0.1541, 0.5417, 0.7727], ["Te", "4e", 0.3069, 0.6956, 0.1094], ["O", "4e", 0.0278, 0.6072, 0.5502], ["O", "4e", 0.0323, 0.1678, 0.5648], ["O", "4e", 0.0578, 0.103, 0.1852], ["O", "4e", 0.0904, 0.1412, 0.3562], ["O", "4e", 0.4276, 0.6594, 0.6928], ["O", "4e", 0.4302, 0.5186, 0.1891], ["O", "4e", 0.4812, 0.6271, 0.4323]]}}, "notes_on_the_results": {"notes": ["Through its 5 O, Mo shares an edge with 1 Mo, and corners with 3 Te. Through its 4 O, Te1 shares corners with 1 Mo and 3 Te (Te–O–Te 123 to 131°). Through its 4 O, Te2 shares corners with 2 Mo and 3 Te (Te–O–Te 123 to 131°).", "The MoO₃ in the mixture lies 28 meV per atom below a measured form, which is in space group Pnma (COD 9014987).", "The relaxed crystal is itself among the listed phases, one from the Materials Project, and the Materials Project or the COD lists a sample in its space group.", "No moments survive from a start with parallel spins.", "The band gap is indirect, from a point near k = (0, 0.17, 0) to a point near k = (0.41, 0, 0.03). The least direct gap lies at a point near k = (0, 0.11, 0). Here k is in the reciprocal axes of the conventional cell."]}, "run_times": {"relaxation_and_ground_state": ["The learned potential PET-MAD, first guess at the structure, which DFT may not use (40 atoms): 16 s on 4 vCPUs (AMD EPYC).", "Our DFT code, r²SCAN single point, 2 runs (40 atoms): 14 s (16 k-points, spin-polarised) and 22 s (72 k-points) on 16 vCPUs (AMD EPYC).", "Our DFT code, r²SCAN single point (40 atoms, 12 k-points): 26 s on 4 vCPUs (AMD EPYC).", "Our DFT code, r²SCAN relaxation (40 atoms, 16 k-points, 9 steps): 29 s on 16 vCPUs (AMD EPYC).", "Our DFT code, r²SCAN single point with band energies, 3 runs (40 atoms, 16 k-points): from 13 s (bands at 9 k-points) to 51 s (bands at 54 k-points) on 16 vCPUs, summing to 83 s.", "Our DFT code, r²SCAN+SOC single point with band energies (40 atoms, 12 k-points, bands at 15 k-points): 48 s on 16 vCPUs (AMD EPYC).", "Together these used 55 vCPU-minutes."]}}